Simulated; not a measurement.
{"formula": "Mg3ZnO4", "space_group": "Pm-3m", "property": "lattice thermal conductivity", "of": {"temperature_K": 600}, "method": {"name": "the phonons' Boltzmann equation with three-phonon, four-phonon and isotope scattering, and wave-like tunnelling between branches, on forces from r²SCAN", "program": "The DFT code, phono3py 4.13 and FourPhonon 1.3, with our own scripts for the force constants", "known_error": "In our test of r²SCAN near 300 K on 44 crystals that are bonded in three dimensions, it lay typically 13% above single crystals' measured values and 50% above polycrystals', and one in ten was off by a factor of 2."}, "notes": ["Mg and Zn are ordered here on sites with like surroundings, over which a real sample may mix them at random. The conductivity is the ordered model's. Scattering by disorder is left out, so the disordered alloy's may be several times lower, above all where it mixes unlike masses.", "The conductivity is a mean over directions, for the perfect lattice as it is at 0 K, whether or not that survives to this temperature.", "The force constants were fitted to the forces in 62 randomly displaced supercells, with Born charges found by perturbation theory with r²SCAN.", "The strongest bonds set the cubic forces' share, which says little of a loosely held atom.", "The carriers' medians are weighted by the heat that each mode carries, and that of the free path needn't be the product of the other two. These medians follow whichever modes still carry the heat, so more scattering can raise them.", "Branches are counted from the lowest at each wavevector.", "The phonons' mesh has 1,331 wavevectors, and a listed mode's share of the heat is that of all its equivalent wavevectors together. The modes nearest Γ also stand for the longer waves that the mesh misses, so their shares, and those of the lowest frequencies, depend on the mesh. The four-phonon rates are sampled at random, so the lifetime and share of a mode that is scattered mostly that way can be far off.", "Tunnelling between branches is in the conductivity, and is left out of the shares of the heat and of the medians. Tunnelling isn't calculated again for any figure in grains, with one isotope or without four-phonon scattering.", "The grains' walls are taken to scatter every phonon.", "Wavevectors q are in the reciprocal axes of the conventional cell.", "The remaining notes are on the crystal's structure and ground state.", "The gap in r²SCAN is typically 20 to 30% too narrow, by our tests."], "values": {"conductivity_W_per_m_K": 10, "isotopically_pure_conductivity_W_per_m_K": 10, "conductivity_in_100_nm_grains_W_per_m_K": 6.3, "lattice_thermal_diffusivity_mm2_per_s": 2.5, "isochoric_heat_capacity_MJ_per_m3_K": 4.1, "heat_carriers": {"median_free_path_nm": 49, "median_speed_km_per_s": 5.3, "median_lifetime_ps": 6.6, "percent_of_heat_capacity_that_carries_half_the_heat": 0.27}, "frequency_below_which_heat_is_carried_cm-1": {"50%": 85, "90%": 373}, "percent_of_heat_by_frequency_cm-1": {"0 to 50": 26, "50 to 100": 29, "100 to 150": 12, "150 to 200": 2, "200 to 250": 5, "250 to 300": 7, "300 to 350": 7, "350 to 400": 5, "400 to 450": 4, "over 450": 4}, "percent_of_heat_by_branch": {"1": 20, "2": 38, "3": 11, "4": 2, "5": 3, "6": 4, "7 to 24": 22}, "modes_that_carry_the_most_heat": [{"branch": 1, "at": "q = (1/11, 0, 0)", "equivalent_wavevectors": 6, "frequency_cm-1": 40, "speed_km_per_s": 5.4, "lifetime_ps": 92, "percent_of_heat": 12.9}, {"branch": 2, "at": "q = (1/11, 0, 0)", "equivalent_wavevectors": 6, "frequency_cm-1": 40, "speed_km_per_s": 5.4, "lifetime_ps": 92, "percent_of_heat": 12.9}, {"branch": 2, "at": "q = (1/11, 1/11, 0)", "equivalent_wavevectors": 12, "frequency_cm-1": 56, "speed_km_per_s": 5.3, "lifetime_ps": 53, "percent_of_heat": 12.5}, {"branch": 2, "at": "q = (2/11, 1/11, 0)", "equivalent_wavevectors": 24, "frequency_cm-1": 85, "speed_km_per_s": 4.8, "lifetime_ps": 15, "percent_of_heat": 4.5}, {"branch": 3, "at": "q = (1/11, 1/11, 0)", "equivalent_wavevectors": 12, "frequency_cm-1": 87, "speed_km_per_s": 8.1, "lifetime_ps": 7.4, "percent_of_heat": 4.0}, {"branch": 3, "at": "q = (1/11, 1/11, 1/11)", "equivalent_wavevectors": 8, "frequency_cm-1": 108, "speed_km_per_s": 7.9, "lifetime_ps": 6.2, "percent_of_heat": 1.9}, {"branch": 3, "at": "q = (1/11, 0, 0)", "equivalent_wavevectors": 6, "frequency_cm-1": 58, "speed_km_per_s": 7.9, "lifetime_ps": 5.7, "percent_of_heat": 1.8}, {"branch": 2, "at": "q = (2/11, 0, 0)", "equivalent_wavevectors": 6, "frequency_cm-1": 76, "speed_km_per_s": 4.8, "lifetime_ps": 19, "percent_of_heat": 1.5}], "heat_capacity_weighted_anharmonic_linewidth_percent_of_frequency": 3.7, "cubic_forces_at_classical_thermal_displacements_percent_of_harmonic": 18, "four_phonon_percent_of_heat_carrying_phonons_scattering": 19, "tunnelling_percent_of_conductivity": 8}, "structure": {"cell": {"a": 4.223}, "sites": [["Mg", "3c", 0, 0.5, 0.5], ["Zn", "1a", 0, 0, 0], ["O", "1b", 0.5, 0.5, 0.5], ["O", "3d", 0.5, 0, 0]], "relaxed_in": "r²SCAN", "starting_structure": "a calculated one from the Materials Project"}, "ground_state": {"method": "r²SCAN", "program": "dft", "energy_above_hull_meV_per_atom": 22, "magnetic_order": "none"}, "notes_on_the_results": {"notes": ["The conductivity would be 25% higher without four-phonon scattering, and 1% higher in the relaxation-time approximation.", "Our own correction for the longest sound waves, which phono3py's mesh samples poorly, gives 16% of the conductivity.", "A separate calculation of its harmonic spectrum, by frozen waves, found no imaginary mode at its own wavevectors."]}, "run_times": {"this_property": ["Drawing of randomly displaced supercells: 1 s on 4 vCPUs (AMD EPYC).", "r²SCAN single point, 66 runs: from 6 s (24 atoms, 2×2×2 k-mesh) to 18 s (40 atoms, 16 k-points) on 4 vCPUs (AMD EPYC), summing to 12 min.", "r²SCAN DFPT permittivity and Born charges with their ground state (8 atoms, 128 k-points, 128-point k-mesh for the density and further k-points of its own for the field's response): 9 s on 4 vCPUs (AMD EPYC).", "phono3py and FourPhonon, phonon Boltzmann transport with three-phonon scattering and randomly sampled four-phonon processes, after a fit of force constants to given forces (8 atoms, 1,331 three-phonon q-points): 71 s on 16 vCPUs (AMD EPYC).", "Together these used 66 vCPU-minutes."]}}